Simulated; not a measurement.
{"what": "The least recoil energy that knocks Mo off a surface, as in sputtering and in the ion step of plasma atomic layer etching", "surface": "bare Mo(110), then modified (added H: 1 in the cell, or 1.2 per nm²)", "kick": "It's given to the Mo atom, along the outward normal.", "series": "Other records change the material, its ending, the modifier, its coverage, the kicked atoms or the angle.", "method": "Born–Oppenheimer molecular dynamics in plane-wave PAW DFT, with r²SCAN in VASP, a cutoff of 400 eV and no dipole correction. It has a shifted 2×2 mesh, Gaussian smearing of 0.2 eV, whose free energy it follows, and the PAW files H and Mo.", "search": "The kicked atoms are given one common velocity, and the rest start still, at 0 K. Velocity Verlet moves them on VASP's forces, with no thermostat and a time step that keeps each move under about 0.1 Å. As bonds stretch, the electrons are solved again from spin-polarised starts, and a lower state is taken. A trial near the threshold then goes back to about where that state became the lower. The energy that it still gains is added to the outward motion of the kicked atoms and their ligands. A trial ends once the leading atom has turned back, or has come clear, with whatever it carries, by 2.5 Å more than the covalent radii's sum and at least 4 Å, or by 0.8 Å less once it's over the whole slab and pulled by under 0.2 eV/Å. One that does neither in 1.6 ps or 700 steps, or that nears the slab's next image, counts as not leaving. One that is clear counts as leaving if it has energy to spare. That is its kinetic energy along the normal, less the binding that remains and the numerical drift of the total energy, of which a hot molecule, or one with atoms that weren't kicked, is charged only its rise's share. The binding comes from the slab and the fragment calculated apart, each neutral and as it stands. Kicks are tried until one that takes it off and one that doesn't lie within 6%. That assumes that a stronger kick never does less, which can fail where the atom runs into others or can take them with it. Where that seemed likely, a weaker kick was tried too.", "limits": "This is one site and one direction, and counts only the first flight. What leaves is taken to be neutral, and the electrons stay in their lowest state that was found. Their total spin is free to change, which a real flight may be too quick for, and would then cost more. There are no vibrations, which would spread the threshold, and no spin–orbit coupling, which would lower it for a heavy open-shell atom. It isn't the ion energy at which sputtering begins, since an ion passes on only part of its energy, and that has to be turned outwards.", "check_against_measurements": "Three thresholds in r²SCAN were checked against electron-beam damage. A threshold's largest part is the energy to free an atom, which was checked by 24 elements' cohesive energies, without zero-point or spin–orbit terms. In r²SCAN those are a mean of 0.36 eV (6%) off, and the differences between elements 0.51 eV (25%), of which 94% have the right sign. The three thresholds meet the marks that were set beforehand, but those differences miss theirs, of 20%, so a comparison between elemental solids is rough. Mo's own cohesive energy is 5.70 eV, 16.5% under the measured one (Kittel, 2005). Its bonds to other elements weren't checked.", "slab": "Mo₆₀H, over 84 Å². The slab was cut from the bulk crystal, with 5 atomic layers. The lowest 2 are held at the bulk's places. The modified layer is the lowest, in r²SCAN+rVV10 in our DFT code, of those that learned potentials proposed after 6,210 trial structures. A plasma leaves a layer that is less ordered, and often thicker. Its lattice is r²SCAN+rVV10's, from our DFT code. Its free atoms were relaxed in r²SCAN in VASP, to a largest force of 0.03 eV/Å.", "threshold_in_r²SCAN": {"eV": 7.65, "between_eV": [7.565, 7.981], "found": "where the spare energy vanishes, by interpolation", "the_Mo_leaves_just_above_it_as": "Mo", "ratio_to_the_frozen_removal_energy": 1.04}, "the_kicked_atoms": {"about": "In r²SCAN, before the kick. Bonds are judged by distance, up to 1.25 times the covalent radii's sum, but none is counted between a compound's cations, and only one for an H on a non-metal. Bader's charges scatter by about 0.1 e between like atoms.", "kicked_mass_Da": 96.0, "depth_of_the_Mo_under_the_highest_atom_Å": 1.11, "bonds_to_the_rest_Å": {"Mo–Mo": [2.64, 2.66, 2.69, 2.74, 2.76, 2.76, 3.06, 3.1, 3.13, 3.13], "Mo–H": [2.04]}, "in_the_way": "Going straight, a kicked Mo would pass 1.71 Å from H 60. They're 2.04 Å apart at rest, and their covalent radii sum to 1.85.", "Bader_charges_e": {"the_kicked_Mo": 0.07, "mean_of_the_atoms_that_hold_it": {"H": -0.44, "Mo": 0.02}}}, "frozen_removal_energy": {"about": "The energy to take the kicked atoms far away with every atom frozen, theirs and the slab's, as single points on the r²SCAN structure. The slab and the free atoms are each neutral, and each the lowest that a few starting spins led to. The other methods start from r²SCAN's electronic states, and only rVV10 has long-range dispersion. Nothing relaxes, so it's more than a desorption energy.", "eV": {"r²SCAN": 7.38, "r²SCAN+rVV10": 7.77, "PBEsol": 9.02, "RPBE": 7.11}, "the_methods": "agree that it costs energy", "spread_eV": 1.91, "spread_%_of_r²SCAN's": 25.9, "moments_in_r²SCAN_μB": {"free Mo": 6, "the slab that is left": 0.0}}, "trials_in_r²SCAN": [{"kick_eV": 7.565, "outcome": "Mo comes clear, but would fall back", "after_fs": 322, "steps_calculated": 147, "highest_rise_Å": 4.66, "kinetic_energy_along_the_normal_eV": 0.09, "binding_that_remains_eV": 0.16, "spare_eV": -0.09, "gained_by_changes_of_spin_state_eV": 0.02, "drift_of_the_total_energy_%_of_the_kick": 0.2}, {"kick_eV": 7.981, "outcome": "Mo leaves", "after_fs": 232, "steps_calculated": 106, "highest_rise_Å": 4.63, "kinetic_energy_along_the_normal_eV": 0.5, "binding_that_remains_eV": 0.16, "spare_eV": 0.32, "gained_by_changes_of_spin_state_eV": 0.03, "drift_of_the_total_energy_%_of_the_kick": 0.3}, {"kick_eV": 10.63, "outcome": "Mo leaves", "after_fs": 147, "steps_calculated": 68, "highest_rise_Å": 4.78, "kinetic_energy_along_the_normal_eV": 3.14, "binding_that_remains_eV": 0.14, "spare_eV": 3.01, "drift_of_the_total_energy_%_of_the_kick": -0.2}], "the_slowest_flight_that_left": {"about": "In r²SCAN, after the kick of 7.981 eV. The rise, the kinetic energy and the pull are along the normal, for the centre of mass of the kicked atoms with any ligands that hung on them, less any that have broken away. Their moment is that within the PAW spheres, which hold only part of it.", "columns": ["fs", "rise_Å", "kinetic_energy_eV", "the_cell's_potential_energy_eV", "pull_back_eV_per_Å", "moment_μB"], "rows": [[13.99, 0.55, 6.99, 0.94, 2.76, 0.0], [27.19, 1.02, 5.83, 2.09, 2.26, 2.23], [42.59, 1.52, 4.66, 3.21, 2.37, 3.17], [60.19, 2.02, 3.52, 4.32, 2.2, 3.79], [79.99, 2.51, 2.5, 5.37, 1.96, 4.13], [106.39, 3.04, 1.6, 6.32, 1.45, 4.33], [137.19, 3.53, 1.02, 6.84, 0.91, 4.45], [174.59, 4.01, 0.69, 6.99, 0.48, 4.52], [220.79, 4.52, 0.52, 7.24, 0.23, 4.55]], "hardest_pull_eV_per_Å": 2.82, "at_a_rise_of_Å": 0.71, "as_Mo_comes_clear": {"angle_from_the_normal_deg": 7, "kinetic_energy_of_its_sideways_motion_eV": 0.01, "kinetic_energy_of_the_slab_eV": 0.2, "largest_move_of_an_atom_of_the_slab_Å": 0.54}}, "least_energy_of_a_particle_that_could_give_the_kick": {"about": "By the kinematics of one elastic head-on collision, from the r²SCAN threshold. They hold only for one direct hit from behind the atom, as by an electron that has crossed a thin foil, and aren't thresholds for a plasma's ions.", "an_ion_eV": {"He": 49.8, "Ne": 13.3, "Ar": 9.22, "Kr": 7.69, "Xe": 7.84}, "an_electron_keV": 266.0}, "tests_of_the_method": {"The frozen removal energy in r²SCAN on a shifted 4×4 mesh": {"eV": 7.38, "difference_eV": 0.0, "difference_%": 0.1}}, "structure": {"about": "In Å, with atoms counted from 0.", "cell": [[10.428, 0.0, 0.0], [-3.792, 8.044, 0.0], [0.0, 0.0, 23.9]], "symbols": ["Mo", "Mo", "Mo", "Mo", "Mo", "Mo", "Mo", "Mo", "Mo", "Mo", "Mo", "Mo", "Mo", "Mo", "Mo", "Mo", "Mo", "Mo", "Mo", "Mo", "Mo", "Mo", "Mo", "Mo", "Mo", "Mo", "Mo", "Mo", "Mo", "Mo", "Mo", "Mo", "Mo", "Mo", "Mo", "Mo", "Mo", "Mo", "Mo", "Mo", "Mo", "Mo", "Mo", "Mo", "Mo", "Mo", "Mo", "Mo", "Mo", "Mo", "Mo", "Mo", "Mo", "Mo", "Mo", "Mo", "Mo", "Mo", "Mo", "Mo", "H"], "positions": [[-0.474, 4.692, 2.0], [0.0, 7.373, 2.0], [1.422, 0.67, 2.0], [1.896, 3.352, 2.0], [2.37, 6.033, 2.0], [4.266, 2.011, 2.0], [4.74, 4.692, 2.0], [5.214, 7.373, 2.0], [6.636, 0.67, 2.0], [7.11, 3.352, 2.0], [-2.844, 6.033, 2.0], [-0.948, 2.011, 2.0], [0.948, 5.362, 4.223], [5.214, 0.0, 4.223], [2.844, 1.341, 4.223], [3.318, 4.022, 4.223], [3.792, 6.703, 4.223], [5.688, 2.681, 4.223], [6.162, 5.362, 4.223], [0.0, 0.0, 4.223], [8.058, 1.341, 4.223], [-1.896, 4.022, 4.223], [-1.422, 6.703, 4.223], [0.474, 2.681, 4.223], [2.369, 6.034, 6.45], [6.636, 0.668, 6.449], [4.268, 2.011, 6.447], [4.739, 4.693, 6.445], [5.214, 7.374, 6.45], [7.109, 3.351, 6.447], [-2.844, 6.034, 6.445], [1.422, 0.67, 6.447], [-0.948, 2.01, 6.449], [-0.473, 4.692, 6.447], [0.0, 7.374, 6.447], [1.896, 3.353, 6.445], [3.793, 6.701, 8.7], [8.056, 1.342, 8.699], [5.686, 2.685, 8.681], [6.167, 5.361, 8.69], [0.008, -0.004, 8.687], [-1.896, 4.025, 8.688], [-1.42, 6.704, 8.686], [2.843, 1.344, 8.688], [0.473, 2.68, 8.689], [0.946, 5.354, 8.687], [5.214, 0.003, 8.699], [3.315, 4.017, 8.691], [5.221, 7.347, 10.823], [-0.957, 2.023, 10.789], [7.114, 3.348, 10.811], [-2.851, 6.039, 10.807], [1.408, 0.66, 10.794], [-0.456, 4.702, 10.795], [-0.002, 7.382, 10.793], [4.268, 2.009, 10.812], [1.897, 3.352, 10.807], [2.385, 6.017, 10.824], [6.626, 0.694, 10.817], [4.758, 4.648, 10.8], [7.3, -0.739, 11.929]], "held_atoms": [0, 1, 2, 3, 4, 5, 6, 7, 8, 9, 10, 11, 12, 13, 14, 15, 16, 17, 18, 19, 20, 21, 22, 23], "kicked_atoms": [48], "direction_of_the_kick": [0, 0, 1], "moves_of_over_0.2_Å_by_the_end_of_the_trial_at_7.981_eV": {"Mo 48": [0.13, 0.1, 4.63], "H 60": [-0.54, 0.03, 0.1]}}, "run_times": ["r²SCAN relaxation in VASP (61 atoms): 864 s on 32 vCPUs (Intel Xeon).", "single point in VASP (r²SCAN), 7 runs (60 to 61 atoms): 172 to 786 s each on 32 vCPUs (AMD EPYC, Intel Xeon).", "single points of a free atom or molecule in VASP, in several spin states (r²SCAN) (1 atoms): 260 s on 16 vCPUs (AMD EPYC).", "a leg of a r²SCAN trajectory in VASP, 11 runs (61 atoms): 1,771 to 6,290 s each on 32 vCPUs (AMD EPYC, Intel Xeon).", "single points in VASP (r²SCAN, r²SCAN+rVV10, PBEsol, RPBE), 2 runs (60 to 61 atoms): 265 to 391 s each on 32 vCPUs (AMD EPYC).", "single points of a free atom or molecule in VASP, in several spin states (r²SCAN, r²SCAN+rVV10, PBEsol, RPBE) (1 atoms): 277 s on 16 vCPUs (AMD EPYC).", "r²SCAN single point in VASP, with Bader's charges by critic2 (61 atoms): 200 s on 32 vCPUs (AMD EPYC)."]}